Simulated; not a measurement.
{"formula": "CaRhAsO6", "space_group": "P-31c", "property": "relaxed structure and formation energy", "method": {"name": "r²SCAN", "program": "dft", "known_error": "On oxides and halides in our tests, it missed measured formation enthalpies by 0.07 eV per atom and volumes by 1% on average. Its competing phases and elements may have used one too. Put on one zero, their energies agreed within 0.13 meV per atom in nine of ten, but about one magnetic run in fifty ended in another state."}, "notes": ["A learned potential took the relaxation's first steps, and DFT finished it. No distortion of lower symmetry was looked for, except any that an order of spins or orbitals brings, so the crystal may be unstable against one.", "The hull is built from a list of measured and predicted phases of these elements, in the same method. Most of those were relaxed by a learned potential and then loosely by DFT, which in a few left the potential's cell as it was.", "In our tests the cohesive energies of 22 transition metals missed by 0.4 eV per atom on average, and a compound carries its elements' errors in proportion.", "The formation energy is relative to fcc Ca, fcc Rh, black As (not its usual form) and O₂ molecules.", "Our list of phases has no other structure of this formula, so none was compared.", "Without a U, r²SCAN can turn an insulating oxide or halide with moments into a metal.", "The calculation leaves out spin–orbit coupling, which is strong on Rh, and can change or remove the moments, and with them the order and any gap.", "r²SCAN can give a metal moments that are too large, or that the real one lacks, and can choose the wrong order."], "caution": "Some of these results are doubtful; see the notes after them.", "values": {"formation_energy_eV_per_atom": -1.62, "energy_above_hull_meV_per_atom": 92, "cohesive_energy_eV_per_atom": 4.67, "band_gap_eV": 0.0, "states_at_fermi_level_per_eV_per_atom": 0.16, "unenhanced_sommerfeld_coefficient_mJ_per_K2_per_mol_of_atoms": 0.37, "density_g_per_cm3": 4.78, "volume_Å3_per_atom": 12.11, "magnetic_order": "ferromagnetic", "kind_of_order_is_decided_in_this_method": false, "net_moment_μB_per_formula_unit": 2.0, "dimensions_of_bonding": 3, "is_polar": false, "nearest_neighbours_Å": {"As–O": 1.84, "Rh–O": 1.95, "Ca–O": 2.37}, "neighbours": {"Ca": "6 O at 2.37 Å [CaO₆ octahedron, angles 85 to 95°]", "Rh": "6 O at 1.95 Å [RhO₆ octahedron, angles 78 to 94°]", "As": "6 O at 1.84 Å [AsO₆ octahedron, angles 83 to 94°]", "O": "1 As at 1.84 Å, 1 Rh at 1.95 Å (As–O–Rh 99°) and 1 Ca at 2.37 Å"}, "shortest_distances_of_other_pairs_Å": {"Ca–Rh": 3.83}, "lowest_mixture_of_other_formulas": [{"formula": "Ca2As2O7", "space_group": "P-1", "share_of_atoms": 0.611, "formation_energy_eV_per_atom": -2.277, "structure_is_by_analogy": true}, {"formula": "RhO2", "space_group": "P4_2/mnm", "share_of_atoms": 0.333, "formation_energy_eV_per_atom": -0.956, "structure_is_from": "the Materials Project"}, {"formula": "O2", "space_group": "C2/m", "share_of_atoms": 0.056, "formation_energy_eV_per_atom": -0.028, "structure_is_from": "the Materials Project"}], "energy_above_that_mixture_meV_per_atom": 92}, "structure": {"cell": {"a": 5.003, "c": 10.056}, "sites": [["Ca", "2b", 0, 0, 0], ["Rh", "2c", "1/3", "2/3", 0.25], ["As", "2d", "2/3", "1/3", 0.25], ["O", "12i", 0.0171, 0.3784, 0.6472]], "relaxed_in": "r²SCAN", "before_relaxation": {"source": "a calculated one from the Alexandria database", "space_group": "P-31c", "cell": {"a": 5.088, "c": 10.149}, "sites": [["Ca", "2b", 0, 0, 0], ["Rh", "2c", "1/3", "2/3", 0.25], ["As", "2d", "2/3", "1/3", 0.25], ["O", "12i", 0.0169, 0.3758, 0.6469]]}}, "notes_on_the_results": {"notes": ["The states at the Fermi level are averaged over about 0.1 eV. Its bands overlap so little that this average may be what gives it most of them, so they and the Sommerfeld coefficient are only rough.", "Through its 6 O, Ca shares corners with 6 Rh and 6 As. Through its 6 O, Rh shares edges with 3 As, and corners with 6 Ca. Through its 6 O, As shares edges with 3 Rh, and corners with 6 Ca.", "The magnetic order is undecided, since the lowest states are too close to rank with confidence.", "The Rh ions lie on a symmetry axis and, by a rough count from the net moment, may have their d level partly filled. Uniform strains that split it led to no clearly lower state, but no run started from a Jahn–Teller distortion that alternates from ion to ion. So r²SCAN could have missed a gap that needs such a distortion, or an order of the orbitals or charges.", "It has no gap, as the valence and conduction bands overlap, by at least 0.03 eV."]}, "run_times": {"relaxation_and_ground_state": ["The learned potential PET-MAD, first guess at the structure, which DFT may not use (18 atoms): 15 s on 4 vCPUs (AMD EPYC).", "r²SCAN single point, 5 runs (18 atoms): from 12 s (48 k-points, spin-polarised) to 38 s (150 k-points, spin-polarised, light settings) on 4 vCPUs (AMD EPYC), summing to 1.9 min.", "r²SCAN single point, 10 runs (spin-polarised): from 8 s (36 atoms, 75 k-points, light settings) to 93 s (36 atoms, 250 k-points) on 16 vCPUs (AMD EPYC), summing to 4.4 min.", "r²SCAN relaxation, 4 runs (spin-polarised): from 23 s (18 atoms, 256 k-points, 6 steps) to 56 s (18 atoms, 192 k-points, 8 steps) on 16 vCPUs (AMD EPYC), summing to 2.5 min.", "r²SCAN single point with band energies, 5 runs (18 atoms, 500 k-points, spin-polarised): from 17 s (bands at 24 k-points) to 43 s (bands at 399 k-points) on 16 vCPUs (AMD EPYC), summing to 2.3 min.", "Together these used 2.6 vCPU-hours."]}}